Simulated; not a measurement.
{"formula": "VNiAl2", "space_group": "P4/mmm", "property": "optical response and colour of a metal", "method": {"name": "r²SCAN", "program": "dft", "known_error": "In our tests on 21 metals, its reflectance near 633 nm missed the measured one by 4 percentage points in the median, but by 19 to 28 in copper, TiN and AuAl₂, and in an earlier test by 38 in VN."}, "notes": ["The spectrum is that of independent particles, without local fields or spin–orbit coupling. The free electrons' damping isn't calculated, but taken as 0.1 eV. The transitions between bands are smeared by 0.1 eV, and their lifetimes, which would smooth peaks and dips, are left out.", "A reflectance is a flat surface's at normal incidence, and the colour is that of its mirror reflection in daylight. They and ε are means over polarisations. The film is free-standing and has that mean ε, and the sunlight is AM1.5G. The sphere is far smaller than the wavelength, and a value for a range is a mean over photon energy. The dip is the lowest clear local minimum from 390 to 750 nm, and its place is only rough.", "These are the figures of the magnetic order that is given, and can change much with that order. The plasma energy and colour can be far off if the moments are false.", "The lowest plasmon is taken as the first energy at which ε₁ rises through zero with an ε₂ under 2, or under 5 if that zero is sharp. The strongest peak of energy loss can lie far higher. Over 8 eV ε₁ often grazes zero, so the plasmon can be many eV wide, and another zero could have counted. Its energy hasn't been tested against measurement."], "caution": "The crystal's structure or ground state is in some doubt; see the notes after the results.", "structure": {"cell": {"a": 2.737, "c": 7.03}, "sites": [["V", "1a", 0, 0, 0], ["Ni", "1b", 0, 0, 0.5], ["Al", "2h", 0.5, 0.5, 0.2818]], "relaxed_in": "r²SCAN", "starting_structure": "a calculated one from the Alexandria database"}, "values": {"unscreened_plasma_energy_of_free_electrons_eV": 3.22, "polarisation_of_plasmon_and_onset": "none, as they are those of the mean ε", "lowest_plasmon_eV": 17.9, "interband_onset_eV": null, "reflectance_percent": {"450 nm": 52, "550 nm": 60, "633 nm": 56, "650 nm": 56}, "permittivity_at_633_nm": {"ε1": 4.2, "ε2": 27}, "dip_in_reflectance": {"wavelength_nm": 420, "reflectance_percent": 50}, "interband_ε2": {"0.5 eV": 24, "0.75 eV": 21, "1 eV": 28, "1.25 eV": 33, "1.5 eV": 37, "2 eV": 27, "3 eV": 16, "5 eV": 9.6}, "colour_CIELAB": {"L*": 81, "a*": -4, "b*": 6, "C*": 7}, "sunlight_absorbed_by_an_opaque_piece_percent": 43, "daylight_through_a_10_nm_film_percent": 17, "width_of_hyperbolic_range_eV": 0.0, "absorption_of_a_small_sphere_in_water_um2_per_um3": {"400 to 700 nm": 13, "700 to 1350 nm": 3.3}, "mean_interband_ε2_from_800_to_2500_nm": 28}, "ground_state": {"method": "r²SCAN", "program": "dft", "energy_above_hull_meV_per_atom": 20, "magnetic_order": "antiferromagnetic"}, "notes_on_the_results": {"notes": ["The free electrons' plasma energy is 3.22 eV (3.2 across c and 3.3 along c). The mean ε₁ first rises through zero at 0.50 eV, but with an ε₂ of 32 that is too damped to count as a plasmon. The lowest zero that is sharp, or has little loss, is the plasmon at 17.90 eV.", "Up to 8 eV, the mean ε₂ of the transitions between bands has local peaks of 37 at 1.5 eV and 11 at 5.3 eV. It is already over 1 at 0.3 eV, the lowest energy that is looked at, so no onset is given. A clear window, in which it stays under 1 just above the plasmon, is looked for only where the plasmon lies under 5 eV.", "At 633 nm, depending on the polarisation, it reflects 54% across c and 60% along c, a contrast of 6 points.", "Between 0.5 and 5 eV, a small sphere of it in water absorbs with its most prominent peak at 4.00 eV, where its cross-section for each volume is 51 μm² per μm³ and ε is −2.9 + 7.5i for the polarisation that absorbs most. The sphere's plasmon needs ε₁ near −3.5 and a small ε₂.", "From 2.60 eV to 3.14 eV, ε₁ is negative for one polarisation and positive for another, and that is the widest of several such stretches. But to count as hyperbolic it has to be larger in size than ε₂ in both, and no such range is 0.05 eV wide. Within that stretch it comes nearest at 2.96 eV, where ε is 2.9 + 15i across c and −5.1 + 16i along c.", "The remaining notes are on the crystal's structure and ground state.", "Only some starts reach its moments, and DFT often gives such a metal moments that the real one lacks, so this one's may not be real."]}, "run_times": {"this_property": ["r²SCAN single point with independent-particle optics (8 atoms, 810 k-points, 405-point k-mesh for the optics, 92 bands, k·p interpolation between the k-points, spin-polarised): 1.8 min on 4 vCPUs (AMD EPYC)."]}}